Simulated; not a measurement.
{"title": "On ScF₃(100) at its sixfold site, one Sc atom takes 1 acac in exchange for the surface's halide", "sort": "ligand exchange", "process": "A model of a step in thermal atomic layer etching. Materials and reagents are varied systematically, so this pair needn't be a known or workable etch.", "surface": "ScF₃(100) at its sixfold site. The reacting atom is one of the top Sc atoms, chosen for its bonds to F. It starts with 6 F as neighbours, of which 1 F is terminal.", "notation": "Each energy is that of its equation's right side less the left, so it's negative where energy is released. What isn't in square brackets is a gas. acac is acetylacetonate.", "series": [{"series": "On fluorides and fluorinated surfaces, a metal atom takes 1 acac in exchange for the surface's halide", "what_changes": "the surface", "here": "ScF₃(100) at its sixfold site"}, {"series": "On ScF₃(100) at its sixfold site, one Sc atom takes 1 of an anionic ligand in exchange for the surface's halide", "what_changes": "the ligand", "here": "acac"}, {"series": "On ScF₃(100) at its sixfold site, one Sc atom takes one acac after another", "what_changes": "their number", "here": 1}], "method": {"slab": "The slab was cut from the crystal, at r²SCAN+rVV10's lattice, as a stoichiometric and nonpolar one whose ending the learned potential PET-MAD chose. Both its sides were relaxed in r²SCAN+rVV10 before its lowest atoms were held. For this record DFT relaxed all but the 35 held atoms of the slab's 120 (Sc₃₀F₉₀), in a periodic cell of 12.72 by 12.72 Å at 90° (1.62 nm²) that is 32.5 Å high.", "dft": "Plane-wave PAW DFT in our DFT code, with a cutoff of 570 eV (around which the plane waves fade out), the Γ point alone, Gaussian smearing of 0.02 eV and a dipole correction. Each gas is one molecule in a box, at the same cutoff. Structures were converged on r²SCAN+rVV10's own forces, to 0.03 eV/Å unless a doubt says otherwise, by our optimiser, in which a learned potential only chooses the next point. Each energy is then a single point with a search for lower electronic states, magnetic ones included. The values in HSE06-D3(BJ), rev-vdW-DF2, RPBE and ωB97M-V are such single points on r²SCAN+rVV10's structures, and not those methods' own minima or saddles. RPBE has no dispersion term, so can put a state that dispersion binds, as it does a large adsorbed molecule, far too high.", "search": "Each changed surface was searched with the potential PET-MAD-S 1.6, learned from r²SCAN without spin, with D3(BJ) added, in 144 to 672 relaxations from random starts, short hot dynamics, ligands placed anew and hops of anions. Only forms in which every ligand is whole and bonded to the reacting atom, and no other metal atom has moved by over 1.6 Å, were counted. Those counts include a deeper search, from new starts and with more moves of anions, for the surface without its Sc atom and 3 F. The vacancy was also searched without the limit on moves, which gained 0.1 eV at most. Molecules' shapes and spins were searched with the learned potential OrbMol-v2. DFT relaxed the lowest one or few of each, and its own lowest is given. A lower form may exist.", "crystal": "The bulk crystal is ScF₃ in the space group Pm-3m, relaxed in r²SCAN+rVV10, with a 5×5×5 mesh of k-points."}, "known_errors": ["This sort missed our check against the temperatures at which chlorosilanes and TiCl₄ begin to etch fluoride powders, which tests only an order. Over 17 cases, the energy of an atom's whole removal from one flat face in r²SCAN+rVV10 put 28 of 38 like pairs (74%) in the measured order, where the mark was 75% and chance gives 50%. Those cases rest on seven slabs, and no other ligand or sort of surface was tested.", "A search with twice the effort and another seed led DFT to a form of one of the changed surfaces over 0.1 eV lower in 11 of 46 repeated cases (by up to 1.33 eV). Those repeats were made without any deeper search. On halides, slabs with 1.5 to 2.1 times the atoms changed 12 cases' energies by 0.076 eV on average (2.1% of their mean size), and by at most 0.22. VASP, on the same structures and where it found the same total moments, changed 26 cases' energies by 0.035 eV on average (1.3% of their mean size), and by at most 0.18. A finer k-mesh changed 24 cases' energies by 0.007 eV on average (0.2% of their mean size), and by at most 0.08.", "With two or more ligands on the atom, one search alone can miss a far lower form. ", "Molecules and crystals passed our check of the changes between like cases, against measured or tabulated enthalpies, which include the vibrations that these energies lack. r²SCAN+rVV10's mean errors, with their shares of the enthalpies' mean size, were 0.17 eV (5%) for 19 sublimations of halides, 0.10 eV (9%) for 13 gaseous dimers and adducts, 0.31 eV (33%) for 9 gas reactions that each exchange two to four F for Cl (half of it from InF₃ alone) and 0.33 eV (35%) for 4 reactions that form gaseous acetylacetonates. In the first two groups its values mostly lie above the enthalpies. On r²SCAN+rVV10's structures the four shares were 4, 8, 50 and 52% in HSE06-D3(BJ); 11, 10, 39 and 46% in rev-vdW-DF2; 43, 42, 41 and 53% in RPBE; 4, 5, 35 and 24% in ωB97M-V.", "Energies are electronic ones, extrapolated to no smearing, with no zero-point, thermal or entropy terms and no spin–orbit coupling. They hold for this slab and coverage, and the slab's size wasn't varied for this case.", "These are differences between minima. No barrier was calculated, nor any decomposition of the ligands, and each gas is the one written molecule, though some would condense or form larger ones."], "doubts": ["Some of these results are doubtful; see the notes after them."], "values": [{"quantity": "energy to take up the last ligand from its acid", "definition": "[the starting surface] + Hacac → [the surface with 1 acac on its Sc atom and 1 F fewer] + HF", "eV": {"r²SCAN+rVV10": -0.88, "HSE06-D3(BJ)": -0.93, "rev-vdW-DF2": -0.73, "RPBE": -0.15, "ωB97M-V": -0.99}, "agreement": "The 4 methods with dispersion agree on the sign, and span 0.26 eV, or 30% of r²SCAN+rVV10's value. RPBE, without dispersion, has the same sign as r²SCAN+rVV10."}, {"quantity": "energy for the atom to leave with its ligands", "definition": "[the surface with 1 acac on its Sc atom and 1 F fewer] → [the surface without its Sc atom and 3 F] + ScF₂(acac)", "eV": {"r²SCAN+rVV10": 4.54, "HSE06-D3(BJ)": 5.07, "rev-vdW-DF2": 4.26, "RPBE": 3.69, "ωB97M-V": 4.62}, "agreement": "The 4 methods with dispersion agree on the sign, and span 0.81 eV, or 18% of r²SCAN+rVV10's value. RPBE, without dispersion, has the same sign as r²SCAN+rVV10."}, {"quantity": "energy for the atom to leave as its plain halide", "definition": "[the starting surface] → [the surface without its Sc atom and 3 F] + ScF₃", "eV": {"r²SCAN+rVV10": 4.58, "HSE06-D3(BJ)": 5.08, "rev-vdW-DF2": 4.35, "RPBE": 4.2, "ωB97M-V": 4.59}, "agreement": "The 4 methods with dispersion agree on the sign, and span 0.73 eV, or 16% of r²SCAN+rVV10's value. RPBE, without dispersion, has the same sign as r²SCAN+rVV10."}, {"quantity": "energy of the whole removal from this site", "definition": "[the starting surface] + Hacac → [the surface without its Sc atom and 3 F] + ScF₂(acac) + HF", "eV": {"r²SCAN+rVV10": 3.66, "HSE06-D3(BJ)": 4.14, "rev-vdW-DF2": 3.53, "RPBE": 3.53, "ωB97M-V": 3.63}, "agreement": "The 4 methods with dispersion agree on the sign, and span 0.61 eV, or 17% of r²SCAN+rVV10's value. RPBE, without dispersion, has the same sign as r²SCAN+rVV10."}, {"quantity": "energy of the whole removal from the bulk crystal", "definition": "[one Sc atom's share of the bulk crystal] + Hacac → ScF₂(acac) + HF", "eV": {"r²SCAN+rVV10": 2.86, "HSE06-D3(BJ)": 2.76, "rev-vdW-DF2": 2.45, "RPBE": 1.81, "ωB97M-V": 2.82}, "agreement": "The 4 methods with dispersion agree on the sign, and span 0.41 eV, or 14% of r²SCAN+rVV10's value. RPBE, without dispersion, has the same sign as r²SCAN+rVV10."}, {"quantity": "energy to take up the last ligand from another reagent", "definition": "[the starting surface] + Sn(acac)₂ → [the surface with 1 acac on its Sc atom and 1 F fewer] + SnF(acac)", "eV": {"r²SCAN+rVV10": -1.11, "HSE06-D3(BJ)": -1.16, "rev-vdW-DF2": -0.99, "RPBE": -0.72, "ωB97M-V": -1.14}, "agreement": "The 4 methods with dispersion agree on the sign, and span 0.17 eV, or 15% of r²SCAN+rVV10's value. RPBE, without dispersion, has the same sign as r²SCAN+rVV10."}, {"quantity": "energy of the whole removal from this site by that reagent", "definition": "[the starting surface] + Sn(acac)₂ → [the surface without its Sc atom and 3 F] + ScF₂(acac) + SnF(acac)", "eV": {"r²SCAN+rVV10": 3.44, "HSE06-D3(BJ)": 3.91, "rev-vdW-DF2": 3.27, "RPBE": 2.97, "ωB97M-V": 3.48}, "agreement": "The 4 methods with dispersion agree on the sign, and span 0.64 eV, or 19% of r²SCAN+rVV10's value. RPBE, without dispersion, has the same sign as r²SCAN+rVV10."}], "states": {"about": "All of these are r²SCAN+rVV10's, unless a key names another method. An atom's number is its place in the cell, and a bonded neighbour is any atom within about 1.3 times the sum of the covalent radii. A slab's gap and edges are those of the whole thin slab at its k-points, surface states and underside included, so they aren't the material's own. Where a molecule has no bound empty level, its LUMO is a state of its box. The dipole is the whole cell's, and is positive where its positive end is on top. Numbers differ from state to state. Positions are those of the reacting atom, its ligands and their bonded neighbours, or of the atoms around a vacancy, with the vacuum along +z.", "each": [{"state": "the starting surface", "formula": "Sc₃₀F₉₀", "bonded_neighbours_Å": {"Sc30": "F115 1.83, F93 2.07, F106 2.07, F110 2.07, F92 2.07, F90 2.15"}, "bonds_that_tie_it_to_the_surface_Å": {"Sc30": [2.07, 2.07, 2.07, 2.07, 2.15]}, "bader_charges_e": {"Sc30": 2.25}, "gap_eV": {"r²SCAN+rVV10": 5.96, "HSE06-D3(BJ)": 7.66}, "band_edges_from_the_vacuum_eV": {"r²SCAN+rVV10": {"highest_filled": -10.08, "lowest_empty": -4.12}, "HSE06-D3(BJ)": {"highest_filled": -11.18, "lowest_empty": -3.52}}, "dipole_e_Å": 0.01, "positions_Å": "Sc30 0.02 -0.01 16.37; F90 0.09 -0.13 14.22; F92 -1.93 0.63 16.08; F93 -0.62 -1.97 16.28; F106 1.97 -0.67 16.30; F110 0.68 1.93 16.11; F115 -0.08 0.12 18.19"}, {"state": "the surface with 1 acac on its Sc atom and 1 F fewer", "formula": "Sc₃₀C₅H₇O₂F₈₉", "other_starts_relaxed_by_dft_lie_higher_by_eV": [0.04, 0.16, 0.16], "bonded_neighbours_Å": {"Sc30": "O126 1.97, F109 2.00, F91 2.06, F105 2.06, F92 2.07, F114 2.09"}, "bonds_that_tie_it_to_the_surface_Å": {"Sc30": [2.0, 2.06, 2.06, 2.07, 2.09]}, "ligands'_bonds_to_metal_atoms_Å": ["acac: O120–Sc29 2.01, O126–Sc30 1.97"], "rise_from_its_starting_place_Å": -0.16, "bader_charges_e": {"Sc30": 2.26, "O120": -1.27, "O126": -1.27, "sum over the ligands": -0.61}, "gap_eV": {"r²SCAN+rVV10": 3.53, "HSE06-D3(BJ)": 4.38}, "band_edges_from_the_vacuum_eV": {"r²SCAN+rVV10": {"highest_filled": -6.67, "lowest_empty": -3.14}, "HSE06-D3(BJ)": {"highest_filled": -7.13, "lowest_empty": -2.76}}, "dipole_e_Å": 1.08, "positions_Å": "Sc29 1.27 3.73 15.98; Sc30 0.01 0.05 16.22; F91 -1.96 0.63 16.15; F92 -0.02 -0.39 14.19; F105 1.94 -0.68 16.26; F109 0.59 1.84 15.53; F114 -0.64 -1.92 16.44; O120 1.28 3.16 17.91; C121 1.58 2.98 19.12; C122 2.34 4.06 19.81; C123 1.25 1.80 19.82; C124 0.60 0.68 19.32; C125 0.34 -0.50 20.21; O126 0.19 0.56 18.11; H127 3.39 3.96 19.49; H128 2.30 3.98 20.89; H129 1.99 5.04 19.48; H130 1.54 1.76 20.86; H131 -0.74 -0.69 20.23; H132 0.70 -0.35 21.22; H133 0.81 -1.38 19.78"}, {"state": "Hacac", "formula": "C₅H₈O₂", "bonded_neighbours_Å": {"H1": "O8 1.03"}, "bader_charges_e": {"H1": 0.65, "O8": -1.2}}, {"state": "HF", "formula": "HF", "bonded_neighbours_Å": {"H1": "F2 0.92"}, "bader_charges_e": {"H1": 0.72, "F2": -0.72}}, {"state": "the surface without its Sc atom and 3 F", "formula": "Sc₂₉F₈₇", "other_starts_relaxed_by_dft_lie_higher_by_eV": [0.13, 0.51, 0.78], "bonded_neighbours_Å": {"F88": "Sc20 1.85", "F90": "Sc23 2.02, Sc24 2.17", "F111": "Sc27 1.95, Sc17 2.05", "Sc27": "F111 1.95, F102 2.03, F103 2.04, F97 2.08, F108 2.09, F96 2.12", "Sc21": "F63 1.96, F104 2.03, F92 2.07, F105 2.10, F107 2.10, F91 2.10", "Sc28": "F110 1.83, F106 2.11, F83 2.11, F103 2.11, F99 2.13, F104 2.16", "Sc24": "F72 1.96, F108 2.04, F98 2.06, F91 2.09, F97 2.09, F90 2.17", "Sc17": "F51 1.96, F81 2.00, F82 2.02, F80 2.03, F73 2.05, F111 2.05"}, "gap_eV": {"r²SCAN+rVV10": 5.52, "HSE06-D3(BJ)": 7.12}, "dipole_e_Å": 1.14, "positions_Å": "Sc17 3.83 -1.26 11.92; Sc21 11.31 -4.97 15.66; Sc24 7.96 -2.74 15.91; Sc27 4.99 -1.30 15.62; Sc28 2.59 -4.58 16.35; F88 0.06 -0.02 14.17; F90 8.70 -0.74 16.27; F111 3.99 -1.08 13.96"}, {"state": "ScF₂(acac)", "formula": "ScC₅H₇O₂F₂", "bonded_neighbours_Å": {"Sc1": "F3 1.85, F2 1.85, O4 2.04, O10 2.04"}, "bader_charges_e": {"Sc1": 2.14, "F2": -0.73, "F3": -0.73, "O4": -1.26, "O10": -1.26}, "homo_lumo_gap_eV": {"r²SCAN+rVV10": 3.73, "HSE06-D3(BJ)": 4.56}, "positions_Å": "Sc1 7.58 9.05 7.43; F2 7.74 10.88 7.18; F3 6.06 8.24 6.77; O4 9.29 8.04 6.95; C5 10.12 7.40 7.68; C6 11.27 6.78 6.96; C7 10.00 7.26 9.07; C8 8.96 7.80 9.83; C9 8.93 7.60 11.31; O10 8.00 8.49 9.35; H11 11.94 6.24 7.62; H12 11.83 7.56 6.43; H13 10.89 6.11 6.19; H14 10.77 6.70 9.58; H15 9.78 7.02 11.68; H16 8.00 7.09 11.58; H17 8.91 8.57 11.81"}, {"state": "ScF₃", "formula": "ScF₃", "bonded_neighbours_Å": {"Sc1": "F3 1.84, F4 1.84, F2 1.84"}, "bader_charges_e": {"Sc1": 2.16, "F4": -0.72}}, {"state": "Sn(acac)₂", "formula": "SnC₁₀H₁₄O₄", "bonded_neighbours_Å": {"Sn1": "O8 2.15, O22 2.15, O2 2.26, O16 2.26"}, "bader_charges_e": {"Sn1": 1.45, "O22": -1.25}}, {"state": "SnF(acac)", "formula": "SnC₅H₇O₂F", "bonded_neighbours_Å": {"Sn1": "F2 1.96, O9 2.13, O3 2.13"}, "bader_charges_e": {"Sn1": 1.44, "F2": -0.76, "O9": -1.25}}]}, "notes_on_the_results": {"doubts": ["In the surface without its Sc atom and 3 F, 3 atoms that lay over 6 Å from the site have moved by over 0.9 Å, so its energy includes a wider rearrangement, and may depend on the cell.", "Against the bulk crystal the vacancy costs 0.81 eV in r²SCAN+rVV10 but 1.38 in HSE06-D3(BJ), so its form may be peculiar to the former."]}, "run_times": ["r²SCAN+rVV10 relaxation in our DFT code, with the learned potential PET-MAD choosing the steps, 15 runs (116 to 133 atoms): 50 to 472 s each on 16 vCPUs (AMD EPYC, Intel Xeon).", "r²SCAN+rVV10 single point in our DFT code, with a search for lower electronic states, 15 runs (116 to 133 atoms): 88 to 450 s each on 16 vCPUs (AMD EPYC, Intel Xeon).", "search for low forms with the learned potential PET-MAD and D3(BJ), 5 runs (116 to 133 atoms): 2,162 to 8,216 s each on 16 vCPUs (AMD EPYC, Intel Xeon).", "search for low forms with the learned potential PET-MAD and D3(BJ) (120 atoms): 2,358 s on 32 vCPUs (AMD EPYC).", "rev-vdW-DF2 single point in our DFT code, with a search for lower electronic states, 4 runs (116 to 133 atoms): 53 to 74 s each on 16 vCPUs (AMD EPYC).", "RPBE single point in our DFT code, with a search for lower electronic states, 4 runs (116 to 133 atoms): 38 to 118 s each on 16 vCPUs (AMD EPYC, Intel Xeon).", "HSE06-D3(BJ) single point in our DFT code, with a search for lower electronic states (120 atoms): 24 s on one H100.", "ωB97M-V single point in our DFT code, with a search for lower electronic states, 2 runs (116 to 120 atoms): 48 to 54 s each on one H200.", "HSE06-D3(BJ) single point in our DFT code, with a search for lower electronic states, 2 runs (116 to 133 atoms): 559 to 1,373 s each on 16 vCPUs (Intel Xeon).", "a run of our DFT code that needed more memory (133 atoms): 937 s on 16 vCPUs (Intel Xeon 6975P-C).", "ωB97M-V single point in our DFT code, with a search for lower electronic states (133 atoms): 57 s on one H100.", "search for a molecule's low forms with the learned potential OrbMol-v2, 6 runs (2 to 29 atoms): 13 to 932 s each on 8 vCPUs (AMD EPYC).", "r²SCAN+rVV10 relaxation of a molecule in our DFT code, with the learned potential OrbMol-v2 choosing the steps, 6 runs (2 to 29 atoms): 12 to 823 s each on 16 vCPUs (AMD EPYC).", "r²SCAN+rVV10 single point of a molecule in our DFT code, with a search for lower electronic states, 4 runs (2 to 16 atoms): 32 to 53 s each on 8 vCPUs (AMD EPYC).", "rev-vdW-DF2 single point of a molecule in our DFT code, with a search for lower electronic states, 4 runs (2 to 16 atoms): 18 to 34 s each on 8 vCPUs (AMD EPYC).", "RPBE single point of a molecule in our DFT code, with a search for lower electronic states, 4 runs (2 to 16 atoms): 9 to 20 s each on 8 vCPUs (AMD EPYC).", "HSE06-D3(BJ) single point of a molecule in our DFT code, with a search for lower electronic states, 3 runs (15 to 29 atoms): 13 to 19 s each on one H200.", "ωB97M-V single point of a molecule in our DFT code, with a search for lower electronic states, 3 runs (15 to 29 atoms): 21 to 29 s each on one H200.", "HSE06-D3(BJ) single point of a molecule in our DFT code, with a search for lower electronic states, 2 runs (2 to 4 atoms): 19 to 24 s each on 8 vCPUs (AMD EPYC).", "ωB97M-V single point of a molecule in our DFT code, with a search for lower electronic states, 2 runs (2 to 4 atoms): 60 to 66 s each on 8 vCPUs (AMD EPYC).", "HSE06-D3(BJ) single point in our DFT code, with a search for lower electronic states (116 atoms): 19 s on one H200.", "r²SCAN+rVV10 single point of a molecule in our DFT code, with a search for lower electronic states, 2 runs (17 to 29 atoms): 47 to 50 s each on 16 vCPUs (AMD EPYC).", "rev-vdW-DF2 single point of a molecule in our DFT code, with a search for lower electronic states, 2 runs (17 to 29 atoms): 32 to 57 s each on 16 vCPUs (AMD EPYC, AMD EPYC 9755).", "RPBE single point of a molecule in our DFT code, with a search for lower electronic states, 2 runs (17 to 29 atoms): 17 to 30 s each on 16 vCPUs (AMD EPYC, Intel Xeon).", "HSE06-D3(BJ) single point of a molecule in our DFT code, with a search for lower electronic states (17 atoms): 85 s on 16 vCPUs (Intel Xeon).", "ωB97M-V single point of a molecule in our DFT code, with a search for lower electronic states (17 atoms): 397 s on 16 vCPUs (AMD EPYC).", "ωB97M-V single point in our DFT code, with a search for lower electronic states (116 atoms): 2,511 s on 16 vCPUs (Intel Xeon).", "r²SCAN+rVV10 single point of the bulk crystal in our DFT code, with a search for lower electronic states (4 atoms): 5 s on 16 vCPUs (AMD EPYC).", "rev-vdW-DF2 single point of the bulk crystal in our DFT code, with a search for lower electronic states (4 atoms): 4 s on 16 vCPUs (AMD EPYC).", "RPBE single point of the bulk crystal in our DFT code, with a search for lower electronic states (4 atoms): 5 s on 16 vCPUs (AMD EPYC).", "HSE06-D3(BJ) single point of the bulk crystal in our DFT code, with a search for lower electronic states (4 atoms): 13 s on one H200.", "ωB97M-V single point of the bulk crystal in our DFT code, with a search for lower electronic states (4 atoms): 16 s on one H200."]}